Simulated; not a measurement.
{"formula": "Na4IrO5", "space_group": "I4", "property": "magnetic ground state among collinear orders", "method": {"name": "r²SCAN", "program": "dft", "known_error": "On insulators without a U in our tests, it told rightly whether a magnet has a net moment or is an antiferromagnet in 124 of 135, missed measured ordered moments by 0.4 μB on average, and gave an order to 9 of 22 that really have none. Its competing phases and elements may have used any of our builds. Put on one zero, their energies agreed within 0.13 meV per atom in nine of ten, but about one magnetic run in fifty ended in another state."}, "notes": ["The moments are spins alone, and a site's is that within a sphere whose radius is about 0.4 of its atom's shortest bond. That holds only a third to three quarters of a 4d or 5d ion's spin.", "A label such as O1 counts that element's sites, in the structure's order.", "The values with spin–orbit coupling rest on a further run, with no atom moved and the spins started along c. All the others leave it out.", "With spin–orbit coupling a gap in r²SCAN is usually too narrow, so it needn't be nearer the real one than the gap without.", "The magnetic orders were compared without spin–orbit coupling, which is strong on Ir, and can change which is lowest."], "caution": "Some of these results are doubtful; see the notes after them.", "structure": {"cell": {"a": 7.214, "c": 4.71}, "sites": [["Na", "8c", 0.0968, 0.3016, 0], ["Ir", "2a", 0, 0, 0.4594], ["O", "2a", 0, 0, 0.0639], ["O", "8c", 0.0799, 0.2516, 0.506]], "relaxed_in": "r²SCAN", "starting_structure": "a calculated one from the Alexandria database"}, "values": {"magnetic_order": "antiferromagnetic", "kind_of_order_is_decided_in_this_method": true, "net_moment_μB_per_formula_unit": 0.0, "site_moments_μB": {"Ir": [1.03, -1.03], "O1": [0.16, -0.16], "O2": [0.25, -0.25]}, "with_spin_orbit": {"sizes_of_spin_moments_μB": {"Ir": 0.98, "O": 0.22}}, "without_it_on_the_same_k_points": {"sizes_of_spin_moments_μB": {"Ir": 1.03, "O": 0.23}}, "list_of_orders": [{"order": "the ground state's order (spins opposed in none of the Ir–Ir pairs at 4.71 Å, all at 5.62 Å and none at 7.21 Å)", "energy_meV_per_magnetic_atom": -25}, {"order": "spins opposed in none of the Ir–Ir pairs at 4.71 Å, half at 5.62 Å and all at 7.21 Å", "energy_meV_per_magnetic_atom": -13.6}, {"order": "spins opposed in all of the Ir–Ir pairs at 4.71 Å, half at 5.62 Å and all at 7.21 Å", "energy_meV_per_magnetic_atom": -13.3}, {"order": "spins opposed in all of the Ir–Ir pairs at 4.71 Å, half at 5.62 Å and half at 7.21 Å", "energy_meV_per_magnetic_atom": -13.0}, {"order": "parallel spins", "energy_meV_per_magnetic_atom": 0}]}, "ground_state": {"method": "r²SCAN", "program": "dft", "energy_above_hull_meV_per_atom": 75}, "notes_on_the_results": {"notes": ["By their coarse meshes of k-points, the list's energies can be several meV off.", "The crystal lies 75 meV per atom above another structure of this formula, one built by analogy with a form of K₄UO₅, in space group P-1.", "Spins are parallel out to 4.71 Å, and opposed in all of the Ir–Ir pairs at 5.62 Å and in none at 7.21 Å. The spins form alternating (100) layers, 3.6 Å apart.", "This is the lowest state found from seven collinear starts. The list's distances and energies, per Ir, are from rougher runs with fewer k-points, on the structure relaxed from parallel spins. With the full k-points, and relaxed only where that promised a gain, this state lies 25 meV per Ir below parallel spins. Relaxing this order promised next to no gain, so its structure is the one to which the parallel start relaxed. The list leaves out further states, from −12.4 up.", "Without a U, the gap in r²SCAN of a compound with moments on an open d shell can be several times too narrow."]}}